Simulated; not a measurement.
{"formula": "Li4Ag4Au", "space_group": "I4/mmm", "property": "relaxed structure and formation energy", "method": {"name": "r²SCAN", "program": "dft", "known_error": "On alloys and other crystals with few anions or none in our tests, it missed measured formation enthalpies by 0.05 eV per atom and volumes by 1.5% on average. Its competing phases and elements may have used any of our builds. Put on one zero, their energies agreed within 0.13 meV per atom in nine of ten, but about one magnetic run in fifty ended in another state."}, "notes": ["A learned potential took the relaxation's first steps, and DFT finished it. No distortion of lower symmetry was looked for, except any that an order of spins or orbitals brings, so the crystal may be unstable against one.", "The values with spin–orbit coupling rest on a further run, with no atom moved. All the others leave it out.", "The hull is built from a list of measured and predicted phases of these elements, in the same method. Most of those were relaxed by a learned potential and then loosely by DFT, which in a few left the potential's cell as it was.", "In our tests the cohesive energies of 22 transition metals missed by 0.4 eV per atom on average, and a compound carries its elements' errors in proportion.", "The states at the Fermi level are averaged over about 0.1 eV.", "The formation energy is relative to bcc Li, fcc Ag and fcc Au.", "Our list of phases has no other structure of this formula, so none was compared."], "values": {"formation_energy_eV_per_atom": -0.24, "energy_above_hull_meV_per_atom": 8, "cohesive_energy_eV_per_atom": 2.6, "band_gap_eV": 0.0, "states_at_fermi_level_per_eV_per_atom": 0.2, "unenhanced_sommerfeld_coefficient_mJ_per_K2_per_mol_of_atoms": 0.48, "density_g_per_cm3": 7.56, "volume_Å3_per_atom": 16.0, "magnetic_order": "none", "formation_energy_with_spin_orbit_eV_per_atom": -0.244, "band_gap_with_spin_orbit_eV": 0.0, "states_at_fermi_level_with_spin_orbit_per_eV_per_atom": 0.2, "dimensions_of_bonding": 3, "is_polar": false, "nearest_neighbours_Å": {"Li–Li": 2.75, "Li–Au": 2.79, "Ag–Au": 2.8}, "neighbours": {"Li": "4 Li (2 at 2.75 and 2 at 2.91 Å), 2 Au at 2.79 Å and 6 Ag (4 at 2.81 and 2 at 2.87 Å) [cuboctahedron]", "Ag": "1 Au at 2.80 Å, 6 Li (4 at 2.81 and 2 at 2.87 Å) and 5 Ag (4 at 2.86 and 1 at 2.89 Å) [cuboctahedron]", "Au": "8 Li at 2.79 Å and 4 Ag at 2.80 Å [cuboctahedron]"}, "lowest_mixture_of_other_formulas": [{"formula": "Li2AgAu", "space_group": "Fm-3m", "share_of_atoms": 0.444, "formation_energy_eV_per_atom": -0.372, "structure_is_from": "the Materials Project"}, {"formula": "LiAg", "space_group": "I4_1/amd", "share_of_atoms": 0.311, "formation_energy_eV_per_atom": -0.17, "structure_is_from": "Alexandria"}, {"formula": "Li3Ag8", "space_group": "C2/m", "share_of_atoms": 0.244, "formation_energy_eV_per_atom": -0.123, "structure_is_from": "Alexandria"}], "energy_above_that_mixture_meV_per_atom": 8}, "structure": {"cell": {"a": 8.486, "c": 4}, "sites": [["Li", "8h", 0.338, 0.338, 0], ["Ag", "8i", 0.3298, 0, 0], ["Au", "2a", 0, 0, 0]], "relaxed_in": "r²SCAN", "before_relaxation": {"source": "a calculated one from the Alexandria database", "space_group": "I4/mmm", "cell": {"a": 8.608, "c": 4}, "sites": [["Li", "8h", 0.3373, 0.3373, 0], ["Ag", "8i", 0.3285, 0, 0], ["Au", "2a", 0, 0, 0]]}}, "notes_on_the_results": {"notes": ["The relaxed crystal is itself among the listed phases, one from Alexandria.", "No lower state came from starting with parallel spins."]}, "run_times": {"relaxation_and_ground_state": ["The learned potential PET-MAD, first guess at the structure, which DFT may not use (9 atoms): 14 s on 4 vCPUs (Intel Xeon).", "r²SCAN single point, 5 runs (9 atoms): from 6 s (320 k-points, light settings) to 19 s (320 k-points, spin-polarised, light settings) on 4 vCPUs, summing to 58 s.", "r²SCAN relaxation (9 atoms, 320 k-points, 4 steps): 13 s on 4 vCPUs (Intel Xeon Platinum 8488C).", "r²SCAN single point with band energies (9 atoms, 320 k-points, bands at 150 k-points): 22 s on 4 vCPUs (Intel Xeon Platinum 8124M).", "r²SCAN single point with density of states (9 atoms, 192 k-points, 1,536-point k-mesh for the density of states): 19 s on 4 vCPUs (Intel Xeon Platinum 8375C).", "r²SCAN+SOC single point with density of states (9 atoms, 192 k-points, 1,536-point k-mesh for the density of states): 45 s on 4 vCPUs (Intel Xeon Platinum 8488C).", "Together these used 11 vCPU-minutes."]}}